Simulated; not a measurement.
{"formula": "RbNa2Au3As2", "space_group": "R-3m", "property": "refractive index and optical absorption", "method": {"name": "r²SCAN+rVV10 by independent particles, moved to HSE06's gap, without excitons, local fields, phonons or spin–orbit coupling", "program": "dft", "known_error": "In our test on PbTe, whose gap spin–orbit coupling nearly closes, this method falsely made it a solar cell of 28% efficiency."}, "notes": ["If p, d or f levels of Au form a band edge, spin–orbit coupling mixes them, which can shrink the spread between polarisations.", "Coordinates of k are in the reciprocal axes of the conventional cell.", "The remaining notes are on the crystal's structure and ground state.", "The ground state's two gaps alone don't show whether spin–orbit coupling has inverted the bands.", "With spin–orbit coupling a gap in r²SCAN+rVV10 is usually too narrow, unless the bands are inverted, so it needn't be nearer the real one than the gap without."], "caution": "Some of these results are doubtful; see the notes after them.", "values": {"refractive_index_at_long_wavelengths": 3.79, "electronic_permittivity": 14.3, "refractive_index_at_589_nm": 3.77, "refractive_index_at_589_nm_by_polarisation": {"across c": 3.82, "along c": 4.33}, "birefringence_at_long_wavelengths": 0.909, "birefringence_at_589_nm": 0.503, "abbe_number": null, "onset_of_direct_absorption_at_1_per_μm_eV": 0.66, "onset_above_band_gap_eV": 0.05, "onset_of_direct_absorption_at_10_per_μm_eV": 1.34, "direct_absorption_at_589_nm_per_μm": 45, "efficiency_of_an_ideal_solar_cell_0.5_μm_thick_by_direct_absorption_percent": 18.8}, "structure": {"cell": {"a": 5.815, "c": 19.708}, "sites": [["Rb", "3a", 0, 0, 0], ["Na", "6c", 0, 0, 0.417], ["Au", "9d", 0.5, 0, 0.5], ["As", "6c", 0, 0, 0.2623]], "relaxed_in": "r²SCAN+rVV10", "starting_structure": "a calculated one, made by putting other elements into a structure from the Materials Project or the Crystallography Open Database and relaxing it with the learned potential PET-OMat"}, "ground_state": {"method": "r²SCAN+rVV10", "program": "dft", "energy_above_hull_meV_per_atom": 0, "magnetic_order": "none"}, "notes_on_the_results": {"notes": ["Spin–orbit coupling takes much of HSE06's least direct gap, so this spectrum, which lacks it, may be far from the real one.", "Every transition is moved up by 0.22 eV, which makes the least direct gap 0.65 eV, as in HSE06. The band gap in HSE06 is 0.61 eV, and without phonons nothing is absorbed between the two.", "The transition across r²SCAN+rVV10's least direct gap, at the zone-boundary point k = (0, 0, 1.5), is allowed: its Kane energy 2|p|²/m is 4.82 eV, as a mean over polarisations (7.2 across c and 0.00 along c). That is summed over the 2 transitions within about 0.03 eV of the lowest.", "Some polarisation reaches 1 per μm at 0.65 eV, and at 1.86 eV all of them do, a spread of 1.21 eV. By axis, it is first reached at 0.65 eV across c and 1.86 eV along c.", "Up to 8 eV, the mean ε₂, smoothed by 0.1 eV, has peaks of 15 at 2.1 eV and 12 at 3.9 eV.", "Light of 589 nm lies above the direct gap, so the index there is the real part of a complex one, which we haven't tested and which can change fast with the wavelength. The mean index doesn't rise from 656 nm to 486, where it is 3.81 and 2.93, so it has no Abbe number.", "Sunlight (AM1.5G) offers 61.9 mA/cm² above the band gap of 0.61 eV, of which a film 500 nm thick on a mirror, with no reflection at its front, absorbs 60.5. With only the radiative loss of a perfect absorber with that gap, a film's efficiency would be 18.8%.", "Spin–orbit coupling, which is left out, narrows the least direct gap by 0.29 eV, and may move the onsets by as much. A solar cell's efficiency could be far from this one.", "The onsets share the error of HSE06's gap. In our tests on 27 semiconductors to which it gave under 1 eV, HSE06 missed the measured gap by 0.2 eV on average.", "The remaining notes are on the crystal's structure and ground state.", "In r²SCAN+rVV10, a gap as narrow as this crystal's is often half the real one, or less."]}, "run_times": {"this_property": ["HSE06 single point with band energies (8 atoms, 108 k-points, bands at 2 k-points): 25 s on 16 vCPUs (AMD EPYC).", "r²SCAN+rVV10 single point with independent-particle optics (8 atoms, 196 k-points, 93 bands, k·p interpolation between the k-points): 42 s on 4 vCPUs (AMD EPYC).", "r²SCAN+rVV10 single point with independent-particle optics (8 atoms, 196 k-points, 1 k-point for the optics, 11 empty bands): 23 s on 4 vCPUs (AMD EPYC).", "Together these used 11 vCPU-minutes."]}}